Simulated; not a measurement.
{"title": "On amorphous HfF₄, SiHCl(CH₃)₂ hands one H to one Hf atom, and leaves with one of the surface's halogen atoms", "sort": "barrier of a ligand exchange", "process": "A model of a step in thermal atomic layer etching. Materials and reagents are varied systematically, so this pair needn't be a known or workable etch.", "equation": "F* + SiHCl(CH₃)₂ → H* + SiFCl(CH₃)₂", "notation": "A star marks what is bound to the surface. Each gas is the one written molecule, though some would condense or form dimers, as those of Al and Ga do strongly.", "surface": "amorphous HfF₄. The reacting atom is one of the top Hf atoms, chosen for its low coordination. It starts with 6 F as neighbours, of which 2 F are terminal. Only paths that hand the ligand to that atom were searched.", "series": [{"series": "On fluorides and fluorinated surfaces, SiHCl(CH₃)₂ hands one H to a metal atom, and leaves with one of the surface's halogen atoms", "what_changes": "the surface", "here": "amorphous HfF₄"}, {"series": "On surfaces of HfF₄, SiHCl(CH₃)₂ hands one H to a metal atom, and leaves with one of the surface's halogen atoms", "what_changes": "the face or the site", "here": "amorphous HfF₄"}], "method": {"slab": "The slab is the lowest of 16 melts that were quenched within about 25 ps by the learned potential PET-MAD with D3(BJ). Both its sides were relaxed in r²SCAN+rVV10 before its lowest atoms were held. For this record DFT relaxed all but the 41 held atoms of the slab's 105 (Hf₂₁F₈₄), in a periodic cell of 11.80 by 11.80 Å at 90° (1.39 nm²) that is 27.5 Å high.", "dft": "Plane-wave PAW DFT, with a cutoff of 570 eV (around which the plane waves fade out), the Γ point alone, Gaussian smearing of 0.02 eV and a dipole correction. Each gas is one molecule in a box, at the same cutoff. Structures were converged on r²SCAN+rVV10's own forces, to 0.03 eV/Å unless a doubt says otherwise, by our optimiser, in which a learned potential only chooses the next point. Each energy is then a single point with a search for lower electronic states, magnetic ones included. The values in HSE06-D3(BJ), rev-vdW-DF2, RPBE and ωB97M-V are such single points on r²SCAN+rVV10's structures, and not those methods' own minima or saddles. RPBE has no dispersion term, so can put a state that dispersion binds, as it does a large adsorbed molecule, far too high.", "search": "Paths were searched with the potential PET-MAD (PET-MAD-S 1.6, learned from r²SCAN without spin), with D3(BJ) added. From 14 choices of reacting atoms it relaxed 224 poses with the bonds half made, tried to climb from 44 of them to saddles, and drove the bonds from 20 other starts, and found 22 paths, repeats included. The choices were of these sorts: Si goes to a terminal F of the same Hf atom; Si goes to a bridging F of the same Hf atom; Si goes to a bridging F that isn't bonded to that Hf atom; Si goes to a terminal F that isn't bonded to that Hf atom. 7 of the lowest paths were then tried in DFT. The record gives one that runs downhill from the gas if there is one, and otherwise the lowest, preferring those without side reactions. Each saddle has a negative curvature in DFT, and was followed down on both sides. A lower path, or another reaction altogether, may exist. Any barrier between the gas and the path's start wasn't searched for in DFT. Where a path's products lie above its saddle, it was ranked mostly by their energy in the potential. The potential also searched for deeper bound states, from about 30 starts in which the ligand had already passed. By the potential, none was deep enough for its rise to the products to exceed the path's largest.", "zero_point_terms": "They are harmonic, from the vibrations of 18 atoms at and around the reacting bonds, with all the others held.", "warnings": "The optimiser's points go through the program's interface for dynamics, which can warn of a trajectory's energy whenever the search jumps to an unrelated structure. A real change of electronic state at a given structure shows against its single point, and is then listed as a doubt."}, "known_errors": ["This sort missed our check against the temperatures at which chlorosilanes begin to exchange Cl for F on fluoride powders, which tests only an order. Over 14 cases, the path's highest point over the free reagent in r²SCAN+rVV10 put 16 of 22 like pairs (73%) in the measured order, where the mark was 75% and chance gives 50%. No other reagent or sort of surface was tested. Si(CH₃)₄, which doesn't react, lay above SiCl₄ on 5 of the 5 fluorides that have both values, where the mark was 5 of 6. No single step's measured barrier was found.", "A search with twice the effort and another seed led DFT to a highest saddle or a product over 0.1 eV lower in 8 of 28 repeated cases (by up to 1.19 eV), and to another sort of outcome in 3. On bare oxides alone, it found a lower one in 4 of 7. A finer k-mesh changed 14 cases' energies by 0.003 eV on average (0.4% of their mean size), and by at most 0.01.", "Molecules and crystals passed our check of the changes between like cases, against measured or tabulated enthalpies, which include the vibrations that these energies lack. r²SCAN+rVV10's mean errors, with their shares of the enthalpies' mean size, were 0.17 eV (5%) for 19 sublimations of halides, 0.10 eV (9%) for 13 gaseous dimers and adducts, 0.31 eV (33%) for 9 gas reactions that each exchange two to four F for Cl (half of it from InF₃ alone) and 0.33 eV (35%) for 4 reactions that form gaseous acetylacetonates. In the first two groups its values mostly lie above the enthalpies. On r²SCAN+rVV10's structures the four shares were 4, 8, 50 and 52% in HSE06-D3(BJ); 11, 10, 39 and 46% in rev-vdW-DF2; 43, 42, 41 and 53% in RPBE; 4, 5, 35 and 24% in ωB97M-V.", "Energies are electronic ones, extrapolated to no smearing, with no zero-point, thermal or entropy terms and no spin–orbit coupling. They hold for this slab and coverage, and the slab's size wasn't varied for this case."], "doubts": ["An amorphous surface has many unlike sites, and this is one site of one small model.", "Some of these results are doubtful; see the notes after them."], "reacting_bonds": {"site_and_mechanism": "Si goes to a terminal F of the same Hf atom", "bonds_to_form": ["H107–Hf101", "Si106–F29"], "bonds_to_break": ["Si106–H107"], "bonds_free_to_break_or_stay": ["F29–Hf101"]}, "outcome": "One saddle was found on the path. The step's largest rise is from the adsorbed complex to the products apart.", "values": [{"quantity": "barrier", "definition": "The energy of the saddle less that of the adsorbed complex. The path itself starts 0.26 eV above the latter, and no barrier between those two was calculated.", "eV": {"r²SCAN+rVV10": 1.23, "HSE06-D3(BJ)": 1.21, "rev-vdW-DF2": 1.22, "RPBE": 1.16, "ωB97M-V": 1.29}, "agreement": "The slab's 4 methods with dispersion span 0.08 eV, or 7% of r²SCAN+rVV10's value.", "zero_point_term_to_add_eV": {"r²SCAN+rVV10": 0.01}}, {"quantity": "saddle's energy from the gas", "definition": "The energy of the saddle less that of the reactants apart. It's negative where the saddle lies below the gas's level.", "eV": {"r²SCAN+rVV10": 0.35, "HSE06-D3(BJ)": 0.37, "rev-vdW-DF2": 0.53, "RPBE": 1.33, "ωB97M-V": 0.41}, "agreement": "The slab's 4 methods with dispersion agree on the sign, and span 0.18 eV, or 51% of r²SCAN+rVV10's value. RPBE, without dispersion, has the same sign as r²SCAN+rVV10.", "zero_point_term_to_add_eV": {"r²SCAN+rVV10": 0.05}}, {"quantity": "reverse barrier", "definition": "The energy of the saddle less that of the path's end.", "eV": {"r²SCAN+rVV10": 0.26, "HSE06-D3(BJ)": 0.26, "rev-vdW-DF2": 0.2, "RPBE": 0.14, "ωB97M-V": 0.38}, "agreement": "The slab's 4 methods with dispersion span 0.18 eV, or 69% of r²SCAN+rVV10's value.", "zero_point_term_to_add_eV": {"r²SCAN+rVV10": 0.02}}, {"quantity": "largest rise", "definition": "Each method's own largest rise from one state to a later one, between the reactants and the products, among the states that it calculated. In r²SCAN+rVV10 it's from the adsorbed complex to the products apart.", "eV": {"r²SCAN+rVV10": 1.78, "HSE06-D3(BJ)": 1.71, "rev-vdW-DF2": 1.59, "RPBE": 1.33, "ωB97M-V": 1.67}, "agreement": "The slab's 4 methods with dispersion span 0.19 eV, or 11% of r²SCAN+rVV10's value.", "zero_point_term_to_add_eV": {"r²SCAN+rVV10": -0.08}}, {"quantity": "adsorption energy", "definition": "The energy of the adsorbed complex less that of the reactants apart. It's negative where the gas binds, before it reacts. Only places near the reacting sites were searched.", "eV": {"r²SCAN+rVV10": -0.88, "HSE06-D3(BJ)": -0.84, "rev-vdW-DF2": -0.69, "RPBE": 0.17, "ωB97M-V": -0.88}, "agreement": "The slab's 4 methods with dispersion agree on the sign, and span 0.19 eV, or 22% of r²SCAN+rVV10's value. RPBE, without dispersion, has the opposite sign to r²SCAN+rVV10.", "zero_point_term_to_add_eV": {"r²SCAN+rVV10": 0.04}}, {"quantity": "reaction energy", "definition": "The energy of the products apart less that of the reactants apart. It's negative where the step releases energy. The surface after was relaxed from this path's end, and may not be in its lowest form.", "eV": {"r²SCAN+rVV10": 0.9, "HSE06-D3(BJ)": 0.86, "rev-vdW-DF2": 0.9, "RPBE": 0.91, "ωB97M-V": 0.79}, "agreement": "The slab's 4 methods with dispersion agree on the sign, and span 0.11 eV, or 12% of r²SCAN+rVV10's value. RPBE, without dispersion, has the same sign as r²SCAN+rVV10.", "zero_point_term_to_add_eV": {"r²SCAN+rVV10": -0.03}}, {"quantity": "reaction energy before anything leaves", "definition": "The energy of the path's end less that of the reactants apart.", "eV": {"r²SCAN+rVV10": 0.09, "HSE06-D3(BJ)": 0.11, "rev-vdW-DF2": 0.33, "RPBE": 1.19, "ωB97M-V": 0.03}, "agreement": "The slab's 4 methods with dispersion agree on the sign, and span 0.30 eV. RPBE, without dispersion, has the same sign as r²SCAN+rVV10.", "zero_point_term_to_add_eV": {"r²SCAN+rVV10": 0.03}}, {"quantity": "desorption energy of what leaves", "definition": "The energy of the products apart less that of the path's end. It includes the surface's relaxation afterwards, and no barrier to it was searched for.", "eV": {"r²SCAN+rVV10": 0.81, "HSE06-D3(BJ)": 0.75, "rev-vdW-DF2": 0.57, "RPBE": -0.28, "ωB97M-V": 0.76}, "agreement": "The slab's 4 methods with dispersion agree on the sign, and span 0.24 eV, or 30% of r²SCAN+rVV10's value. RPBE, without dispersion, has the opposite sign to r²SCAN+rVV10.", "zero_point_term_to_add_eV": {"r²SCAN+rVV10": -0.07}}, {"quantity": "reaction energy once the surface has settled", "definition": "The same equation's energy, with the surface after in the lowest form that a separate search found for the ligand on that atom. It was relaxed by DFT, at a cutoff of 570 eV throughout, and no path to it was calculated. This record's doubts don't cover that form. In that form, 1 H lies under the surface, and no way there was calculated. So that state's energy isn't that of binding on top.", "eV": {"r²SCAN+rVV10": 0.52, "rev-vdW-DF2": 0.44, "RPBE": 0.31, "HSE06-D3(BJ)": 0.42, "ωB97M-V": 0.52}, "agreement": "The slab's 4 methods with dispersion agree on the sign, and span 0.10 eV, or 19% of r²SCAN+rVV10's value. RPBE, without dispersion, has the same sign as r²SCAN+rVV10."}], "rate_constants": {"about": "log₁₀ of rates in s⁻¹ over one saddle at one site, by harmonic transition-state theory. Each takes its method's energies, and r²SCAN+rVV10's quantum vibrations of the atoms that the zero-point terms cover, with those under 50 cm⁻¹ raised to that. The spread is that of the methods with dispersion. It isn't the whole error, since tunnelling, other paths, anharmonic motion and the other atoms' entropy are left out. None is given where a barrier is too low for the theory, or from a molecule that the method binds by under 3kT. They haven't been checked against measurements, and aren't rates of growth or etching.", "tables": [{"of": "From the gas over the saddle. It's for a free site and an ideal gas at 1 Torr, and holds while adsorbed molecules mostly desorb again. None is given where they would mostly fill the site. The products lie above this saddle, so the whole step can be far slower.", "rates": [{"celsius": 150, "log10_per_second": {"r²SCAN+rVV10": -5.7, "HSE06-D3(BJ)": -6.0, "rev-vdW-DF2": -7.8, "RPBE": -17.4, "ωB97M-V": -6.4}, "spread_in_decades": 2.1}, {"celsius": 250, "log10_per_second": {"r²SCAN+rVV10": -4.7, "HSE06-D3(BJ)": -4.9, "rev-vdW-DF2": -6.5, "RPBE": -14.2, "ωB97M-V": -5.3}, "spread_in_decades": 1.8}, {"celsius": 350, "log10_per_second": {"r²SCAN+rVV10": -4.0, "HSE06-D3(BJ)": -4.2, "rev-vdW-DF2": -5.5, "RPBE": -12.0, "ωB97M-V": -4.5}, "spread_in_decades": 1.5}]}, {"of": "From the adsorbed complex over the saddle. The molecule can desorb instead, so this doesn't rank gases by how readily they react. The products lie above this saddle, so the whole step can be far slower.", "rates": [{"celsius": 150, "log10_per_second": {"r²SCAN+rVV10": -2.8, "HSE06-D3(BJ)": -2.6, "rev-vdW-DF2": -2.6, "RPBE": null, "ωB97M-V": -3.5}, "spread_in_decades": 0.9}, {"celsius": 250, "log10_per_second": {"r²SCAN+rVV10": 0.0, "HSE06-D3(BJ)": 0.1, "rev-vdW-DF2": 0.1, "RPBE": null, "ωB97M-V": -0.6}, "spread_in_decades": 0.7}, {"celsius": 350, "log10_per_second": {"r²SCAN+rVV10": 1.9, "HSE06-D3(BJ)": 2.0, "rev-vdW-DF2": 2.0, "RPBE": null, "ωB97M-V": 1.4}, "spread_in_decades": 0.6}]}, {"of": "Backwards from the path's end over the saddle. The molecule can desorb instead, so this doesn't rank gases by how readily they react.", "rates": [{"celsius": 150, "log10_per_second": {"r²SCAN+rVV10": 8.9, "HSE06-D3(BJ)": 9.0, "rev-vdW-DF2": 9.6, "RPBE": null, "ωB97M-V": 7.6}, "spread_in_decades": 2.0}, {"celsius": 250, "log10_per_second": {"r²SCAN+rVV10": 9.6, "HSE06-D3(BJ)": 9.6, "rev-vdW-DF2": 10.1, "RPBE": null, "ωB97M-V": 8.4}, "spread_in_decades": 1.7}, {"celsius": 350, "log10_per_second": {"r²SCAN+rVV10": 10.0, "HSE06-D3(BJ)": 10.0, "rev-vdW-DF2": 10.5, "RPBE": null, "ωB97M-V": 9.1}, "spread_in_decades": 1.4}]}]}, "states": {"about": "All of these are r²SCAN+rVV10's, unless a key names another method. An atom's number is its place in the cell, and a bonded neighbour is any atom within about 1.3 times the sum of the covalent radii, which at a saddle can be a mere contact. Energies count from the surface before the step, with any arriving gas far away. An imaginary wavenumber is from DFT's curvature along a direction that the optimiser's model gave, so its size is a lower limit. Stiff vibrations are the harmonic ones above 1300 cm⁻¹, of the atoms around the reacting bonds alone. A slab's gap and edges are those of the whole thin slab at its k-points, surface states and underside included, so they aren't the material's own. Where a molecule has no bound empty level, its LUMO is a state of its box. The dipole is the whole cell's, and is positive where its positive end is on top.", "in_order": [{"state": "the surface before the step", "is": "a minimum", "lengths_Å": {"F29–Hf101": 1.88}, "bonded_neighbours_Å": {"F29": "Hf101 1.88", "Hf101": "F58 1.88, F29 1.88, F81 2.06, F43 2.08, F40 2.08, F64 2.14"}, "bader_charges_e": {"F29": -0.68, "Hf101": 2.89}, "gap_eV": {"r²SCAN+rVV10": 6.51, "HSE06-D3(BJ)": 8.09}, "band_edges_from_the_vacuum_eV": {"r²SCAN+rVV10": {"highest_filled": -10.42, "lowest_empty": -3.9}, "HSE06-D3(BJ)": {"highest_filled": -11.54, "lowest_empty": -3.45}}, "dipole_e_Å": 0.31}, {"state": "the arriving gas", "is": "a molecule of SiC₂H₇Cl", "lengths_Å": {"Si106–H107": 1.48}, "bonded_neighbours_Å": {"Si106": "H107 1.48, C109 1.86, C113 1.86, Cl108 2.07", "H107": "Si106 1.48"}, "bader_charges_e": {"Si106": 2.92, "H107": -0.7}, "homo_lumo_gap_eV": {"r²SCAN+rVV10": 7.35, "HSE06-D3(BJ)": 7.63}}, {"state": "the adsorbed complex", "is": "a minimum off the path, the lowest that was found with the gas whole, which may lie at another site", "energy_eV": -0.88, "lengths_Å": {"Si106–H107": 1.47, "Cl108–Hf101": 2.64, "Si106–F58": 2.97}, "bonded_neighbours_Å": {"F58": "Hf101 1.92", "Hf101": "F29 1.89, F58 1.92, F43 2.08, F81 2.12, F64 2.12, F40 2.21, Cl108 2.64", "Si106": "H107 1.47, C113 1.85, C109 1.85, Cl108 2.17", "H107": "Si106 1.47", "Cl108": "Si106 2.17, Hf101 2.64"}, "bader_charges_e": {"F58": -0.71, "Hf101": 2.86, "Si106": 2.89, "H107": -0.66, "Cl108": -0.73, "sum over the atoms from the gas": 0.14}, "gap_eV": {"r²SCAN+rVV10": 5.31, "HSE06-D3(BJ)": 6.42}, "dipole_e_Å": 1.07, "other_bonds_since_the_reactants": "Hf101–Cl108 formed"}, {"state": "the path's start", "is": "a minimum", "energy_eV": -0.62, "lengths_Å": {"H107–Hf101": 2.13, "Si106–F29": 3.31, "Si106–H107": 1.53, "F29–Hf101": 1.89}}, {"state": "the saddle", "is": "a saddle", "energy_eV": 0.35, "lengths_Å": {"H107–Hf101": 1.93, "Si106–F29": 1.92, "Si106–H107": 1.69, "F29–Hf101": 2.05}, "angles_deg": {"Si106–H107–Hf101": 118, "F29–Hf101–H107": 66, "H107–Si106–F29": 74, "Hf101–F29–Si106": 103}, "imaginary_wavenumber_per_cm": 90, "bonded_neighbours_Å": {"F29": "Si106 1.92, Hf101 2.05", "Hf101": "F58 1.89, F29 2.05, F64 2.08, F43 2.08, F81 2.08, F40 2.13, H107 1.93", "Si106": "H107 1.69, C113 1.85, C109 1.86, F29 1.92, Cl108 2.10", "H107": "Si106 1.69, Hf101 1.93"}, "bader_charges_e": {"F29": -0.81, "Hf101": 2.82, "Si106": 2.96, "H107": -0.64}, "gap_eV": {"r²SCAN+rVV10": 4.16, "HSE06-D3(BJ)": 5.26}, "dipole_e_Å": 0.75}, {"state": "the path's end", "is": "a minimum", "energy_eV": 0.09, "lengths_Å": {"H107–Hf101": 1.82, "Si106–F29": 1.69, "Si106–H107": 2.8, "F29–Hf101": 2.21}, "bonded_neighbours_Å": {"F29": "Si106 1.69, Hf101 2.21", "Hf101": "H107 1.82, F58 1.89, F64 2.03, F43 2.10, F81 2.11, F29 2.21, F40 2.24", "Si106": "F29 1.69, C109 1.83, C113 1.84, Cl108 2.03", "H107": "Hf101 1.82"}, "bader_charges_e": {"F29": -0.87, "Hf101": 2.75, "Si106": 3.04, "H107": -0.52}, "gap_eV": {"r²SCAN+rVV10": 4.36, "HSE06-D3(BJ)": 5.48}, "dipole_e_Å": 1.02}, {"state": "the surface after the step", "is": "a minimum", "lengths_Å": {"H107–Hf101": 1.83}, "stiff_vibrations_per_cm": [1777], "bonded_neighbours_Å": {"Hf101": "H107 1.83, F58 1.87, F81 2.05, F40 2.06, F43 2.08, F64 2.17", "H107": "Hf101 1.83"}, "bader_charges_e": {"Hf101": 2.75, "H107": -0.54}, "gap_eV": {"r²SCAN+rVV10": 4.34, "HSE06-D3(BJ)": 5.46}, "band_edges_from_the_vacuum_eV": {"r²SCAN+rVV10": {"highest_filled": -8.25, "lowest_empty": -3.91}, "HSE06-D3(BJ)": {"highest_filled": -8.9, "lowest_empty": -3.44}}, "dipole_e_Å": 0.33}, {"state": "the leaving gas", "is": "a molecule of SiC₂H₆ClF", "lengths_Å": {"Si106–F29": 1.6}, "bonded_neighbours_Å": {"F29": "Si106 1.60", "Si106": "F29 1.60, C113 1.84, C109 1.84, Cl108 2.06"}, "bader_charges_e": {"F29": -0.87, "Si106": 3.08}, "homo_lumo_gap_eV": {"r²SCAN+rVV10": 7.43, "HSE06-D3(BJ)": 7.72}}]}, "structures": {"about": "Positions in Å of the reacting groups and the atoms that hold them, with the vacuum along +z. The minima and saddles are r²SCAN+rVV10's. The slab is periodic in its plane, so two bonded atoms may be printed a cell apart.", "the path's start": "F29 11.10 6.13 16.60; F40 10.14 8.53 15.61; F43 10.94 7.17 13.72; F58 8.47 5.07 15.57; F64 8.48 7.18 13.80; F81 10.64 4.82 14.20; Hf101 9.79 6.41 15.27; Si106 8.38 6.92 18.33; H107 8.54 7.17 16.82; Cl108 9.74 8.24 19.12; C109 6.66 7.39 18.75; H110 6.49 7.18 19.81; H111 6.47 8.44 18.57; H112 5.94 6.80 18.17; C113 8.82 5.17 18.71; H114 8.15 4.49 18.19; H115 9.85 4.93 18.42; H116 8.72 5.01 19.79", "the saddle": "F29 11.72 6.15 16.03; F40 10.13 8.54 15.61; F43 10.90 7.23 13.65; F58 8.49 5.25 15.80; F64 8.47 7.13 13.86; F81 10.54 4.82 14.18; Hf101 9.85 6.45 15.27; Si106 11.48 6.51 17.90; H107 9.96 6.69 17.18; Cl108 13.50 7.07 17.82; C109 10.87 7.81 19.09; H110 11.53 7.85 19.96; H111 10.89 8.79 18.62; H112 9.85 7.59 19.40; C113 11.35 4.75 18.45; H114 10.31 4.42 18.50; H115 11.90 4.09 17.79; H116 11.78 4.66 19.45", "the path's end": "F29 11.54 6.10 16.30; F40 10.15 8.50 15.58; F43 10.96 7.14 13.72; F58 8.35 4.98 15.16; F64 8.48 7.29 13.80; F81 10.73 4.75 14.27; Hf101 9.66 6.35 15.16; Si106 11.72 5.87 17.96; H107 9.22 6.60 16.91; Cl108 13.70 5.46 18.12; C109 11.35 7.47 18.78; H110 11.68 7.43 19.82; H111 11.89 8.28 18.28; H112 10.28 7.69 18.75; C113 10.73 4.37 18.35; H114 9.66 4.56 18.29; H115 10.98 3.56 17.66; H116 10.97 4.03 19.36"}, "notes_on_the_results": {"doubts": ["This path leaves the surface 0.38 eV above its lowest form, so its reaction energy, and any rise to its products, overstate what the exchange has to cost."]}, "run_times": ["search for a molecule's low forms with the learned potential OrbMol-v2, 2 runs (11 atoms): 16 to 19 s each on 8 vCPUs (AMD EPYC).", "search for the step's paths with the learned potential PET-MAD and D3(BJ) (116 atoms): 5,732 s on 16 vCPUs (AMD EPYC).", "r²SCAN+rVV10 relaxation, with the learned potential PET-MAD choosing the steps, 11 runs (105 to 116 atoms): 44 to 972 s each on 16 vCPUs (AMD EPYC, AMD EPYC 9755, Intel Xeon).", "r²SCAN+rVV10 single point, with a search for lower electronic states, 14 runs (105 to 116 atoms): 84 to 974 s each on 16 vCPUs (AMD EPYC, AMD EPYC 9755, Intel Xeon, Intel Xeon Platinum 8375C).", "r²SCAN+rVV10 relaxation of a molecule in the DFT code, with the learned potential PET-MAD choosing the steps, 3 runs (11 atoms): 21 to 82 s each on 8 vCPUs (AMD EPYC, Intel Xeon).", "r²SCAN+rVV10 single point of a molecule in the DFT code, with a search for lower electronic states, 5 runs (11 atoms): 28 to 109 s each on 8 vCPUs (AMD EPYC, Intel Xeon).", "r²SCAN+rVV10 search for saddles and their ends in the DFT code, with the learned potential PET-MAD choosing the steps (116 atoms): 2,483 s on 16 vCPUs (Intel Xeon).", "rev-vdW-DF2 single point of a molecule in the DFT code, with a search for lower electronic states, 4 runs (11 atoms): 27 to 41 s each on 8 vCPUs (AMD EPYC, Intel Xeon).", "RPBE single point of a molecule in the DFT code, with a search for lower electronic states, 4 runs (11 atoms): 12 to 38 s each on 8 vCPUs (AMD EPYC, Intel Xeon).", "HSE06-D3(BJ) single point of a molecule in the DFT code, with a search for lower electronic states, 4 runs (11 atoms): 26 to 43 s each on 8 vCPUs (AMD EPYC, AMD EPYC 9755).", "ωB97M-V single point of a molecule in the DFT code, with a search for lower electronic states, 2 runs (11 atoms): 90 to 258 s each on 8 vCPUs (AMD EPYC, Intel Xeon).", "rev-vdW-DF2 single point, with a search for lower electronic states, 3 runs (105 atoms): 50 to 103 s each on 16 vCPUs (AMD EPYC, AMD EPYC 9755).", "RPBE single point, with a search for lower electronic states, 3 runs (105 atoms): 32 to 80 s each on 16 vCPUs (AMD EPYC, AMD EPYC 9755).", "HSE06-D3(BJ) single point, with a search for lower electronic states, 2 runs (105 atoms): 20 to 21 s each on one H200.", "ωB97M-V single point, with a search for lower electronic states, 2 runs (105 atoms): 39 to 47 s each on one H200.", "rev-vdW-DF2 single points on 4 structures in the DFT code, with a search for lower electronic states (116 atoms): 487 s on 16 vCPUs (Intel Xeon).", "RPBE single points on 4 structures in the DFT code, with a search for lower electronic states (116 atoms): 1,563 s on 16 vCPUs (Intel Xeon).", "HSE06-D3(BJ) single points on 4 structures in the DFT code, with a search for lower electronic states (116 atoms): 94 s on one H100.", "ωB97M-V single points on 4 structures in the DFT code, with a search for lower electronic states (116 atoms): 259 s on one H100.", "r²SCAN+rVV10 force constants by finite differences in the DFT code, 5 runs (105 to 116 atoms): 620 to 2,460 s each on 16 vCPUs (AMD EPYC, Intel Xeon, Intel Xeon 6975P-C, Intel Xeon Platinum 8488C).", "r²SCAN+rVV10 force constants by finite differences in the DFT code, 2 runs (11 atoms): 246 to 572 s each on 8 vCPUs (AMD EPYC, Intel Xeon).", "search for bound states with the learned potential PET-MAD and D3(BJ) (116 atoms): 249 s on 16 vCPUs (Intel Xeon).", "search for low forms with the learned potential PET-MAD and D3(BJ), 3 runs (100 to 105 atoms): 1,537 to 2,073 s each on 16 vCPUs (AMD EPYC, Intel Xeon).", "search for low forms with the learned potential PET-MAD and D3(BJ) (105 atoms): 1,984 s on 32 vCPUs (AMD EPYC).", "HSE06-D3(BJ) single point, with a search for lower electronic states (105 atoms): 19 s on one H100.", "ωB97M-V single point, with a search for lower electronic states (105 atoms): 56 s on one H100.", "r²SCAN+rVV10 relaxation of a molecule in the DFT code, with the learned potential OrbMol-v2 choosing the steps, 2 runs (11 atoms): 19 to 21 s each on 16 vCPUs (AMD EPYC).", "a run of the DFT code that needed more memory, 2 runs (11 atoms): 24 to 52 s each on 8 vCPUs (AMD EPYC).", "ωB97M-V single point of a molecule in the DFT code, with a search for lower electronic states (11 atoms): 19 s on one H100.", "ωB97M-V single point of a molecule in the DFT code, with a search for lower electronic states (11 atoms): 19 s on one H200."]}